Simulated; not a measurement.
{"formula": "Na4LiNp3N8", "space_group": "R-3m", "property": "magnetic ground state among collinear orders", "method": {"name": "r²SCAN", "program": "dft", "known_error": "On compounds of Ce, Yb and the actinides in our tests, it told rightly whether a magnet has a net moment or is an antiferromagnet in 29 of 41, and gave moments to 30 of 43 that have no magnetic order."}, "notes": ["The moments are spins alone, and a site's is that within a sphere whose radius is about 0.4 of its atom's shortest bond.", "A label such as N2 counts that element's sites, in the structure's order.", "The values with spin–orbit coupling rest on a further run, with no atom moved and the spins started along c. All the others leave it out. A small change in an actinide's spin doesn't show that the coupling matters little.", "A partly filled 5f shell has several states in r²SCAN, and a calculation can end in one that is up to 0.1 eV per atom above the lowest, with another gap and another ranking of the magnetic orders.", "The moments on neptunium are the spins alone, without the orbital moment, which opposes the spin and is usually as large or larger. The real moments on neptunium, and their order, may be quite different, or they may vanish.", "r²SCAN puts the filled 5f levels of neptunium too high and the empty ones too low, so the real gap may be much wider than r²SCAN's.", "With spin–orbit coupling a gap in r²SCAN is usually too narrow, so it needn't be nearer the real one than the gap without."], "caution": "Some of these results are doubtful; see the notes after them.", "values": {"magnetic_order": "antiferromagnetic", "kind_of_order_is_decided_in_this_method": true, "net_moment_μB_per_formula_unit": 0.0, "site_moments_μB": {"Np": [1.1, -1.1, 0.0], "N2": [0.03, -0.03, 0.0]}, "with_spin_orbit": {"sizes_of_spin_moments_μB": {"Np": {"from": 0.0, "to": 0.96}}}, "without_it_on_the_same_k_points": {"sizes_of_spin_moments_μB": {"Np": {"from": 0.0, "to": 1.1}}}, "list_of_orders": [{"order": "the ground state's order (spins opposed in all of the Np–Np pairs at 3.40 Å, all at 5.86 Å and none at 5.88 Å)", "energy_meV_per_magnetic_atom": -58}, {"order": "spins opposed in all of the Np–Np pairs at 3.40 Å, none at 5.86 Å and none at 5.88 Å", "energy_meV_per_magnetic_atom": -58}, {"order": "spins opposed in none of the Np–Np pairs at 3.40 Å, all at 5.86 Å and none at 5.88 Å", "energy_meV_per_magnetic_atom": -48}, {"order": "parallel spins with other moments on Np", "energy_meV_per_magnetic_atom": -48}, {"order": "parallel spins", "energy_meV_per_magnetic_atom": 0}]}, "structure": {"cell": {"a": 6.803, "c": 16.595}, "sites": [["Na", "3a", 0, 0, 0], ["Na", "9e", 0.5, 0, 0], ["Li", "3b", 0, 0, 0.5], ["Np", "9d", 0.5, 0, 0.5], ["N", "6c", 0, 0, 0.2323], ["N", "18h", 0.1475, 0.8525, 0.1057]], "relaxed_in": "r²SCAN", "starting_structure": "a calculated one from the Alexandria database"}, "ground_state": {"method": "r²SCAN", "program": "dft", "energy_above_hull_meV_per_atom": 78}, "notes_on_the_results": {"notes": ["By their coarse meshes of k-points, the list's energies can be several meV off.", "Spins are opposed in all of the Np–Np pairs at 3.40 Å.", "This is the lowest state found from nine collinear starts. The list's distances and energies, per magnetic atom, are from rougher runs with fewer k-points, on the structure relaxed from parallel spins. With the two compared states relaxed and with the full k-points, this state lies 12.3 meV per magnetic atom below parallel spins. The list leaves out further states, from −47 up. In the list, the state at 0 is a metal. The atoms that count as magnetic here are 2/3 of the Np.", "In its magnetic order, a distortion strains the crystal by up to 2.6% and shifts atoms by up to 0.10 Å, which is averaged out in the structure that is given. Before that averaging, 1/3 of Np has 6 N (4 at 2.02 and 2 at 2.39 Å) and 2/3 has 6 N (2 at 2.10, 2 at 2.17 and 2 at 2.23 Å)."]}}